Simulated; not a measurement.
{"formula": "KLa4Te5", "space_group": "Immm", "property": "Bader charges", "method": {"name": "r²SCAN+rVV10, with Bader's analysis of the density", "program": "our DFT code", "known_error": "In our tests on over 100 crystals, our DFT code's and VASP's mean charges of an element differed by 0.01 e in the median, and by about 0.3 e at most, in perchlorates, where our DFT code's match a calculation with all the electrons."}, "notes": ["Sites are numbered by element in the order of the structure's list, and are given only where an element's atoms differ by 0.05 e or more.", "A Bader charge is not an oxidation state: in a salt it's usually smaller, and in an alloy it also counts how the atoms share the space.", "Our own script averages the atoms' charges, and gives any maximum of the density on a bond between two like atoms of a non-metal or metalloid to those atoms.", "Electrons between the atoms, as in an electride, count as an atom's unless the density has a maximum there.", "The values leave out spin–orbit coupling."], "values": {"mean_charges_e": {"K": 0.75, "La": 1.57, "Te": -1.41}, "charges_of_unlike_sites_e": {"La1": 1.53, "La2": 1.61, "Te1": -1.36, "Te2": -1.34, "Te3": -1.5}, "mean_basin_volumes_Å3": {"K": 19.6, "La": 24.9, "Te": 45.7}}, "structure": {"cell": {"a": 4.588, "b": 6.514, "c": 23.286}, "sites": [["K", "2a", 0, 0, 0], ["La", "4i", 0, 0, 0.2044], ["La", "4i", 0, 0, 0.3997], ["Te", "2d", 0.5, 0, 0.5], ["Te", "4j", 0.5, 0, 0.106], ["Te", "4j", 0.5, 0, 0.3021]], "relaxed_in": "r²SCAN+rVV10", "starting_structure": "a calculated one from the Alexandria database"}, "ground_state": {"method": "r²SCAN+rVV10", "program": "our DFT code", "energy_above_hull_meV_per_atom": 16, "magnetic_order": "none"}, "run_times": {"this_property": ["Our DFT code, r²SCAN+rVV10 single point with Bader charges (10 atoms, 336 k-points): 22 s on 16 vCPUs (Intel Xeon)."]}}